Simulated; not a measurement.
{"formula": "K2CaCu2Se4", "space_group": "C2/m", "property": "relaxed structure and formation energy", "method": {"name": "r²SCAN+rVV10", "program": "dft"}, "notes": ["A learned potential took the relaxation's first steps, and DFT finished it. No distortion of lower symmetry was looked for, except any that an order of spins or orbitals brings, so the crystal may be unstable against one.", "The hull is built from a list of measured and predicted phases of these elements, in the same method. Most of those were relaxed by a learned potential and then loosely by DFT, which in a few left the potential's cell as it was.", "In our tests the cohesive energies of 22 transition metals missed by 0.4 eV per atom on average, and a compound carries its elements' errors in proportion.", "The states at the Fermi level are averaged over about 0.1 eV.", "A label such as Se1 counts that element's sites, in the structure's order.", "The formation energy is relative to bcc K, fcc Ca, fcc Cu and trigonal Se.", "Our list of phases has no other structure of this formula, so none was compared."], "values": {"formation_energy_eV_per_atom": -1.053, "energy_above_hull_meV_per_atom": 70, "cohesive_energy_eV_per_atom": 3.62, "band_gap_eV": 0.0, "states_at_fermi_level_per_eV_per_atom": 0.68, "unenhanced_sommerfeld_coefficient_mJ_per_K2_per_mol_of_atoms": 1.61, "density_g_per_cm3": 4.19, "volume_Å3_per_atom": 24.69, "magnetic_order": "none", "dimensions_of_bonding": 3, "is_polar": false, "nearest_neighbours_Å": {"Cu–Se": 2.39, "Ca–Se": 2.87, "K–Se": 3.29}, "neighbours": {"K": "7 Se at 3.29 to 3.50 Å", "Ca": "6 Se (4 at 2.87 and 2 at 2.98 Å) [CaSe₆ octahedron, angles 87 to 93°]", "Cu": "4 Se (1 at 2.39, 2 at 2.44 and 1 at 2.46 Å) and 2 Cu at 2.87 Å [CuSe₄ tetrahedron]", "Se1": "3 Cu (2 at 2.44 and 1 at 2.46 Å), 1 Ca at 2.98 Å and 3 K (2 at 3.35 and 1 at 3.50 Å)", "Se2": "1 Cu at 2.39 Å, 2 Ca at 2.87 Å and 4 K (2 at 3.29 and 2 at 3.36 Å)"}, "shortest_distances_of_other_pairs_Å": {"Ca–Cu": 3.41, "K–K": 3.73, "K–Cu": 3.8, "Ca–Ca": 3.95}, "lowest_mixture_of_other_formulas": [{"formula": "KCu2Se2", "space_group": "I4/mmm", "share_of_atoms": 0.556, "formation_energy_eV_per_atom": -0.643, "structure_is_from": "the Materials Project"}, {"formula": "CaSe", "space_group": "Fm-3m", "share_of_atoms": 0.222, "formation_energy_eV_per_atom": -2.337, "structure_is_from": "the Materials Project"}, {"formula": "K2Se2", "space_group": "P-62m", "share_of_atoms": 0.222, "formation_energy_eV_per_atom": -1.11, "structure_is_from": "the Materials Project"}], "energy_above_that_mixture_meV_per_atom": 70}, "structure": {"cell": {"a": 15.25, "b": 3.946, "c": 7.858, "beta": 109.98}, "sites": [["K", "4i", 0.1284, 0, 0.546], ["Ca", "2a", 0, 0, 0], ["Cu", "4i", 0.321, 0, 0.0181], ["Se", "4i", 0.2071, 0, 0.1761], ["Se", "4i", 0.4732, 0, 0.2428]], "relaxed_in": "r²SCAN+rVV10", "before_relaxation": {"source": "a calculated one from the Alexandria database", "space_group": "C2/m", "cell": {"a": 15.551, "b": 4.041, "c": 7.942, "beta": 110.03}, "sites": [["K", "4i", 0.1281, 0, 0.5505], ["Ca", "2a", 0, 0, 0], ["Cu", "4i", 0.3216, 0, 0.0187], ["Se", "4i", 0.2063, 0, 0.1716], ["Se", "4i", 0.4738, 0, 0.241]]}}, "notes_on_the_results": {"notes": ["Through its 6 Se, Ca shares edges with 2 Ca and 4 Cu, and corners with 2 Cu. Through its 4 Se, Cu shares edges with 2 Ca and 2 Cu, and corners with 1 Ca and 2 Cu (Cu–Se–Cu 108°). That count leaves out K.", "No lower state came from starting with parallel or opposed spins."], "on_the_method": {"known_error": "On compounds with a large volume per atom in our tests, it missed measured formation enthalpies by 0.06 eV per atom and volumes by 1.7% on average. Its competing phases and elements may have used any of our builds. Put on one zero, their energies agreed within 0.13 meV per atom in nine of ten, but about one magnetic run in fifty ended in another state."}}, "run_times": {"relaxation_and_ground_state": ["The learned potential PET-MAD, first guess at the structure, which DFT may not use (9 atoms): 14 s on 4 vCPUs (AMD EPYC).", "r²SCAN+rVV10 single point, 3 runs (9 atoms): from 26 s (160 k-points, light settings) to 37 s (48 k-points, spin-polarised) on 4 vCPUs (Intel Xeon), summing to 96 s.", "r²SCAN+rVV10 single point, 9 runs: from 7 s (18 atoms, 80 k-points, spin-polarised, light settings) to 47 s (18 atoms, 96 k-points, spin-polarised, light settings) on 16 vCPUs, summing to 3.6 min.", "r²SCAN+rVV10 relaxation, 2 runs (9 atoms): 27 s (200 k-points, 5 steps) and 38 s (450 k-points, 4 steps) on 16 vCPUs (Intel Xeon).", "r²SCAN+rVV10 single point with band energies (9 atoms, 200 k-points, bands at 282 k-points): 8 s on 16 vCPUs (AMD EPYC).", "Together these used 84 vCPU-minutes."]}}